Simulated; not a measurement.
{"formula": "Mn2OF2", "space_group": "C2/c", "property": "magnetic ground state among collinear orders", "method": {"name": "r²SCAN+U (U = 1.7 eV on Mn)", "program": "dft", "known_error": "On oxides and halides with a U in our tests, it told rightly whether a magnet has a net moment or is an antiferromagnet in 158 of 184, missed measured ordered moments by 0.3 μB on average, and gave an order to 10 of 11 that really have none. Its competing phases and elements may have used any of our builds. Put on one zero, their energies agreed within 0.13 meV per atom in nine of ten, but about one magnetic run in fifty ended in another state."}, "notes": ["The moments are spins alone, and a site's is that within a sphere whose radius is about 0.4 of its atom's shortest bond.", "A label such as Mn1 counts that element's sites, in the structure's order.", "In our tests on five chlorides and bromides, the gap in r²SCAN with a U was up to 1.5 eV too narrow. We have tested no fluoride, whose gap may be several eV too narrow."], "caution": "Some of these results are doubtful; see the notes after them.", "values": {"magnetic_order": "antiferromagnetic", "kind_of_order_is_decided_in_this_method": true, "net_moment_μB_per_formula_unit": 0.0, "site_moments_μB": {"Mn1": [4.06, -4.06], "Mn2": [4.11, -4.11], "Mn3": [4.11, -4.11]}, "list_of_orders": [{"order": "the ground state's order (spins opposed in none of the Mn3–Mn3 pairs at 2.96 Å, all of the Mn1–Mn1 pairs at 3.06 Å, none of the Mn1–Mn2 pairs at 3.11 Å, none of the Mn3–Mn3 pairs at 3.33 Å, all of the Mn1–Mn3 pairs at 3.78 Å, all of the Mn1–Mn2 pairs at 3.82 Å and all of the Mn2–Mn3 pairs at 4.04 Å)", "energy_meV_per_magnetic_atom": -55}, {"order": "spins opposed in all of the Mn3–Mn3 pairs at 2.96 Å, all of the Mn1–Mn1 pairs at 3.06 Å, all of the Mn1–Mn2 pairs at 3.11 Å, none of the Mn3–Mn3 pairs at 3.33 Å, none of the Mn1–Mn3 pairs at 3.78 Å, none of the Mn1–Mn2 pairs at 3.82 Å and all of the Mn2–Mn3 pairs at 4.04 Å", "energy_meV_per_magnetic_atom": -50}, {"order": "spins opposed in none of the Mn3–Mn3 pairs at 2.96 Å, all of the Mn1–Mn1 pairs at 3.06 Å, none of the Mn1–Mn2 pairs at 3.11 Å, all of the Mn3–Mn3 pairs at 3.33 Å, all of the Mn1–Mn3 pairs at 3.78 Å, all of the Mn1–Mn2 pairs at 3.82 Å and none of the Mn2–Mn3 pairs at 4.04 Å", "energy_meV_per_magnetic_atom": -48}, {"order": "parallel spins", "energy_meV_per_magnetic_atom": 0}]}, "structure": {"cell": {"a": 9.642, "b": 5.427, "c": 14.303, "beta": 90.27}, "sites": [["Mn", "8f", 0.0069, 0.0345, 0.1438], ["Mn", "8f", 0.1411, 0.4554, 0.8091], ["Mn", "8f", 0.1486, 0.4906, 0.5229], ["O", "4e", 0, 0.7771, 0.25], ["O", "8f", 0.0212, 0.3699, 0.4113], ["F", "8f", 0.17, 0.1992, 0.2424], ["F", "8f", 0.1696, 0.1664, 0.9215], ["F", "8f", 0.1853, 0.1307, 0.5809]], "relaxed_in": "r²SCAN+U (U = 1.7 eV on Mn)", "starting_structure": "a calculated one from the Materials Project"}, "ground_state": {"method": "r²SCAN+U", "program": "dft", "energy_above_hull_meV_per_atom": 45}, "notes_on_the_results": {"notes": ["By their coarse meshes of k-points, the list's energies can be several meV off.", "Spins are parallel out to 2.94 Å, and opposed in all of the Mn1–Mn1 pairs at 3.04 Å and in all of the Mn2–Mn3 pairs at 3.07 Å.", "This is the lowest state found from 76 collinear starts. The list's distances and energies, per Mn, are from rougher runs with fewer k-points, on the structure relaxed from parallel spins. With the two compared states relaxed and with the full k-points, this state lies 58 meV per Mn below parallel spins. The list leaves out further states, from −47 up."]}}